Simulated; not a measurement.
{"fragment": "SiH3CH3", "formula": "SiCH6", "covered_by": "Pt*, 28 in the cell, or 17.7 a nm²", "face": "PtSi(011)", "about": "Part of a network of reactions for the thermal atomic layer deposition of PtSi on itself. The slab was cut from the crystal at rev-vdW-DF2's lattice (a = 5.657, b = 3.626, c = 5.967 Å), and is 8.2 Å thick, with its lowest 50% of atoms held and Si outermost. In rev-vdW-DF2 it had the lowest surface energy of 37 endings of 9 low-index faces that aren't polar, each in its smallest cell, at chemical potentials midway between those of the film's equilibria with its two neighbouring solids. In rev-vdW-DF2's tests of this slab with Cl, CO and an adatom, a finer k-mesh than the energies' moved an energy of adsorption by up to 0.02 eV (1.4%), and more held layers by 0.11 eV (9.7%), where the percentages are of those energies' mean size.", "method": "Plane-wave PAW DFT in our DFT code. rev-vdW-DF2 made the structures and vibrations, from starts that learned potentials proposed, and r²SCAN+rVV10, optB88-vdW and RPBE are single points on those structures. optB88-vdW is close kin to rev-vdW-DF2, so their agreement shows little. RPBE has no dispersion, so it binds large fragments too weakly, to the slab and to each other. A star marks what is adsorbed. Energies are electronic, with no zero-point energy unless they say so. PET-MAD ran with D3 dispersion. The slab is Pt48Si48, with its lowest 48 atoms held, in a cell of 1.58 nm² by 27.5 Å, with a dipole correction. Its k-mesh is 2×2 shifted for structures and 2×2 shifted for energies, which are extrapolated from a Gaussian smearing of 0.2 eV. Each energy had a search for lower electronic states. rev-vdW-DF2's also tested for a magnet, and the other methods have spin only where it found one. In a bond or a structure the slab's atoms are marked (s) and the layer's (l), and z is from the slab's highest atom under the layer alone. Atoms count as bonded within 1.22 times the sum of their covalent radii plus 0.1 Å, and hollows of different stacking aren't told apart. Wavenumbers are with the slab held still, so by the reduced mass the stretch of a bond to one of its atoms is too low, by up to about half where that atom is much the lighter. The layer is held still too, so the stretch of a heavy atom's bond to one of its light atoms can be several times too low. The layer serves as the surface. Its atoms stay near their places in the lowest arrangement found in which all touch the slab, and none of the slab's moves by over about 1.8 Å. Each energy is taken against that layer alone. Whatever the equation names is added to the whole layer. Whether such a layer would form, or last at a process's temperature, isn't tested here.", "the_layer_alone_in_rev-vdW-DF2": {"copies_by_their_bonds": {"Pt to 1 Si": 14, "Pt to 1 Pt and 2 Si": 4, "Pt to 2 Pt and 1 Si": 4, "Pt to 1 Pt and 1 Si": 4, "Pt to 3 Pt and 2 Si": 2}, "contacts_of_bonding_length_between_copies": {"Pt–Pt": 84}, "it_rebuilds_the_face": "It moves atoms of the slab by up to about 1.1 Å."}, "known_errors": ["Against 9 binding energies of H, O and small molecules on Ru, Rh and Ir, derived from measurements, the mean absolute error was 0.33 eV (29% of the mean size) in rev-vdW-DF2, 0.49 (43%) in r²SCAN+rVV10, 0.33 (29%) in optB88-vdW and 0.29 (25%) in RPBE. In rev-vdW-DF2, all of them were too strong. RPBE's error is mostly that of NH₃ and two alkanes, which it binds too weakly or not at all. In rev-vdW-DF2, 7 differences between them of over 0.2 eV (0.61 on average) were 25% off, and 100% had the right sign. So rev-vdW-DF2 missed our pass mark (0.2 eV and 25%, with differences under 50% off and 85% right in sign). Trends between faces are barely tested. No measured case had a halogen, a precursor or a large ligand, or was on Mo or a compound.", "That check is of clean faces. Among spectators only two values were checked, water's binding among O on Ru and CO's barrier to burning among O on Rh (with 0.44 of a layer, against the measured 0.5), and the mean absolute error was 0.18 eV (20% of the mean size) in rev-vdW-DF2, 0.33 (37%) in r²SCAN+rVV10, 0.18 (21%) in optB88-vdW and 0.27 (30%) in RPBE. These are too few for a pass.", "A lower arrangement may exist. A fragment that is no step's reactant has seldom had such a start.", "Of 161 random states and tops on covered faces, a search twice as long from another seed found one lower by over 0.1 eV for 29 (18%), by 1.12 eV at most, and only a higher one for 25. It found one for 1 of the 2 that had none.", "In 14 random cases with no spin in the narrower cells, VASP's r²SCAN+rVV10 gave the saddles' heights over their two ends within 0.008 eV of this program's on average (1.0% of their mean size), and 0.04 eV at worst."], "search": "The learned potential PET-MAD relaxed 40 starts, and then 16 changes to the lowest. The starts brought the free molecule down onto the layer, so a lower form may lie behind a barrier. Another learned potential relaxed the lowest again, with more starts. DFT relaxed 5 of the proposed structures.", "reaction": "SiH3CH3(g) → SiH3CH3*", "its_energy_eV": {"covered": {"rev-vdW-DF2": -0.4, "r²SCAN+rVV10": -0.5, "optB88-vdW": -0.47, "RPBE": 0.21, "range": "0.71 eV, 180% of their mean size (0.10 eV without RPBE)", "signs": "differ, but only by RPBE's"}, "clean": {"rev-vdW-DF2": -0.3, "r²SCAN+rVV10": -0.33, "optB88-vdW": -0.38, "RPBE": 0.17}}, "rise_from_the_clean_face_eV": {"rev-vdW-DF2": -0.09, "r²SCAN+rVV10": -0.17, "optB88-vdW": -0.09, "RPBE": 0.05, "range": "0.22 eV, of values near zero (0.08 eV without RPBE)", "signs": "differ, but only by RPBE's"}, "in_rev-vdW-DF2": {"bonded": "no bond to the slab", "bonded_on_the_clean_face": "no bond to the slab", "bonds_to_the_slab_Å": "none, and the nearest contact is 2.03 Å", "own_bonds_Å": {"C1–H2": 1.1, "C1–H3": 1.1, "C1–H4": 1.1, "C1–Si5": 1.87, "Si5–H6": 1.49, "Si5–H7": 1.49, "Si5–H8": 1.54}, "bader_charge_e": 0.08, "bader_charges_e": {"C1": -0.74, "H2": 0.03, "H3": 0.03, "H4": 0.02, "Si5": 2.63, "H6": -0.65, "H7": -0.65, "H8": -0.58}, "work_function_eV": {"the_layer_alone": 5.58, "with_it": 5.25}, "wavenumbers_cm-1": "31 40 51 80 105 148 253 496 502 689 822 838 858 900 915 1241 1399 1400 1833 2145 2156 2937 3011 3023", "structure_Å": "C1 0.00 0.00 4.90; H2 1.06 -0.22 4.72; H3 -0.33 0.73 4.14; H4 -0.10 0.46 5.89; Si5 -1.02 -1.56 4.80; H6 -0.65 -2.55 5.86; H7 -2.49 -1.30 4.85; H8 -0.75 -2.29 3.48"}, "doubts": ["Some of these results are doubtful; see the notes after them."], "notes_on_the_results": {"doubts": ["In rev-vdW-DF2 2 of 5 starts of SiH3CH3* didn't stay as they were. The lowest of those became SiHCH3* + 2 H*, 1.66 eV below the given state, which may be short-lived.", "On PET-MAD 39 of 40 starts of SiH3CH3* broke up, so it may split as it lands. Its state is only the lowest that stayed whole."]}, "run_times": ["a search for a fragment's layers with the learned potential PET-MAD (128 atoms): 9,086 s on 16 vCPUs (AMD EPYC).", "anneals by molecular dynamics, and relaxations with a learned potential, and not DFT (124 atoms): 121 s on one shared H100.", "relaxations with a learned potential, and not DFT, 2 runs (124 to 132 atoms): 1 to 10 s each on one shared H100.", "rev-vdW-DF2 relaxation of a slab in our DFT code, 9 runs (124 to 132 atoms): 258 to 1,074 s each on 16 vCPUs (AMD EPYC, Intel Xeon).", "rev-vdW-DF2 single point on a slab in our DFT code, with a search for lower electronic states, 4 runs (124 to 132 atoms): 82 to 1,051 s each on 16 vCPUs (AMD EPYC, Intel Xeon).", "a search for a fragment's poses with the learned potential PET-MAD (132 atoms): 747 s on 16 vCPUs (Intel Xeon).", "r²SCAN+rVV10 single point on a slab in our DFT code, with a search for lower electronic states, 2 runs (124 to 132 atoms): 630 to 641 s each on 16 vCPUs (Intel Xeon).", "optB88-vdW single point on a slab in our DFT code, with a search for lower electronic states, 2 runs (124 to 132 atoms): 121 to 150 s each on 16 vCPUs (Intel Xeon).", "RPBE single point on a slab in our DFT code, with a search for lower electronic states, 2 runs (124 to 132 atoms): 66 to 71 s each on 16 vCPUs (AMD EPYC, Intel Xeon).", "rev-vdW-DF2 force constants of an adsorbate by finite differences in our DFT code, 2 runs (132 atoms): 683 to 929 s each on 16 vCPUs (AMD EPYC)."]}